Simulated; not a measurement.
{"material": "amorphous SiO₂/largely crystalline HfO₂ with an oxide layer of 75% Sn and 25% C", "family": "dipole layers between amorphous silica and largely crystalline hafnia", "design": {"dopant": "C", "codopant": "Sn", "share": 75}, "added_cations_1e14_per_cm2": {"C": 1.81, "Sn": 5.44}, "method": "Learned potentials made this structure. NEP89 quenched the two films, and PET-MAD relaxed them, and then, with every mass set to 25 u, melted the middle of the stack at 5000 K, held it at 3200 K for 4.5 ps, cooled it to 1400 K in 9 ps and then to 100 K, and relaxed it. r²SCAN at 500 eV (PAW, Γ point, dipole correction) then relaxed it for up to 12 steps, towards 0.12 eV/Å. Atoms tagged 0 stayed where the potentials put them, and those tagged 2 moved as one body. The undoped stacks' and crystalline oxides' values were calculated beforehand in the DFT code, with the same PAW files. A threshold shift is the vacuum step of a blank, which is the same stack with a layer of HfO₂, less this stack's. In trials with C alone, no chain of bonds joined the silica to the hafnia in 12 of 16 cells. The shift of such a cell is that of two separate faces with the oxide between them, and not of a bonded gate stack. About half of the carbon was free CO₂.", "check_against_measurements": "This method missed its check: for six elements, differences between mean shifts were 0.32 V off, where 0.25 was allowed and predicting no change gives 0.44. That supports a large change's direction, and not its size. The other quantities are unchecked. No measured shift was compared for C. No measured shift was compared for Sn.", "limits": "There is no silicon channel, gate metal or fixed charge, and the layer was put at the interface by hand. The potentials have no explicit long-range electrostatics. PET-MAD's energies favour large dipoles more than r²SCAN's do, so it probably exaggerates differences between layers. The slab's free faces can set its gap. The melt's height is fixed by an assumed volume for each oxide, which the added thickness mostly repeats.", "note": "This is one small glass. Its step scatters from glass to glass by 0.6 to 1.2 V, depending on the layer, so only the mean of many is a prediction. A state's shares are as the DFT code divides it among the atoms, and another division would give other shares.", "zero_of_the_shifts": "The blank only adds HfO₂ to HfO₂, which should shift nothing, yet its vacuum step lies 0.26 ± 0.05 V from that of the stack with no layer, for an unknown cause. So the zero of these shifts is unsure by about that much, and those from the blank were mostly more negative than the measured ones. This layer's mean shift is negative from the blank and positive from the stack with no layer, so the calculation doesn't show which way it moves a threshold.", "threshold_shift_of_all_cells_V": {"mean": -0.036, "standard_error": 0.083, "cells": 109, "mean_from_the_stack_with_no_layer": 0.243}, "r2SCAN": {"vacuum_step_hafnia_less_silica_eV": -0.841, "slab_gap_eV": 2.206, "highest_filled_state_shares": {"Si": 0.0, "O": 0.95, "Hf": 0.05, "Sn": 0.0, "C": 0.0}, "lowest_empty_state_shares": {"Si": 0.06, "O": 0.55, "Hf": 0.0, "Sn": 0.38, "C": 0.01}, "threshold_shift_V": -0.942, "largest_force_left_eV_per_angstrom": 0.874, "dopants": {"C": {"effective_coordination_number": 2.48, "oxygen_bond_angstrom": 1.221, "share_of_its_oxygens_on_Si": 0.0, "share_of_its_oxygens_on_Hf": 0.2}, "Sn": {"effective_coordination_number": 4.58, "oxygen_bond_angstrom": 1.993, "share_of_its_oxygens_on_Si": 0.62, "share_of_its_oxygens_on_Hf": 0.35}}, "Si_O_Si_bridges": 40, "oxygens_on_one_Si": 16, "O_O_bonds": 0}, "structure_from_the_learned_potentials": {"cell_angstrom": [10.5, 10.5, 30.0], "elements": "Si Si Si O O Si O Si O O O O O Si O Si O Si O O O Si O O Si O O O O O Si Si Si O Si Si O Si O O O O Si O Si O O O O O Si Si O O O Si Si O O O Si O O Si O O O O O O O O O O Hf O Hf Hf Hf O O Hf O O O O O O Hf Hf O Hf Hf O O Hf Hf O O Hf Hf Hf O O O Hf O Hf O Hf Hf O O O O O Hf O O Hf O O O O O O O O O O Hf O O O O O Hf O O Hf O O O Hf O O O O O Sn Sn O O C Sn O O O O O Sn O O Sn Sn O C O", "tags": "011111111000010101011101111100100011001111100111110000000001000010010111211122221121122112212122121221212111221211121122111121211211222121222221111111111111111111111111", "positions_angstrom": [[6.223, 4.49, 6.734], [6.278, 4.192, 9.899], [6.728, 2.525, 12.184], [9.271, 5.326, 13.127], [0.174, 7.517, 13.769], [1.567, 6.015, 10.417], [0.463, 7.183, 10.796], [2.982, 6.276, 17.214], [1.198, 5.086, 14.181], [4.187, 0.811, 6.083], [7.568, 8.087, 6.185], [6.368, 3.982, 8.262], [7.666, 4.291, 5.986], [6.447, 9.078, 12.309], [9.73, 7.758, 7.666], [1.678, 10.385, 12.502], [4.166, 2.169, 8.278], [4.433, 0.551, 12.167], [9.373, 4.705, 7.921], [5.557, 1.594, 12.761], [1.446, 9.792, 13.965], [10.329, 6.01, 14.223], [4.89, 8.663, 6.539], [1.164, 3.016, 17.106], [0.341, 8.873, 14.693], [7.425, 5.252, 10.4], [4.817, 6.053, 13.338], [4.352, 0.885, 10.593], [3.679, 10.112, 8.377], [10.27, 10.38, 7.394], [6.93, 9.45, 9.184], [9.988, 9.17, 8.408], [6.169, 7.696, 6.994], [6.127, 0.39, 8.559], [4.721, 4.698, 12.479], [1.926, 4.29, 12.965], [9.416, 6.224, 5.637], [9.2, 7.764, 6.132], [9.659, 3.25, 10.2], [2.157, 9.255, 11.436], [1.02, 3.031, 12.636], [7.285, 9.913, 13.37], [1.589, 8.308, 10.289], [8.571, 9.499, 9.085], [10.389, 3.931, 8.933], [3.503, 3.828, 13.126], [6.683, 9.536, 10.764], [6.612, 2.73, 10.574], [2.651, 7.118, 9.85], [4.87, 9.525, 12.495], [9.216, 4.729, 6.29], [3.746, 9.859, 6.757], [6.428, 7.874, 8.618], [5.076, 3.48, 6.129], [2.205, 9.547, 6.216], [0.645, 10.102, 6.061], [0.906, 2.618, 6.391], [0.977, 9.071, 9.028], [0.717, 1.18, 5.589], [4.913, 4.67, 10.823], [3.995, 2.358, 6.657], [5.842, 6.102, 6.696], [2.51, 2.918, 6.265], [4.596, 0.791, 9.04], [0.321, 0.478, 11.818], [0.59, 2.769, 8.011], [10.373, 3.712, 5.714], [0.806, 8.491, 16.191], [10.183, 8.895, 5.366], [7.845, 4.437, 17.062], [9.602, 6.084, 18.785], [6.872, 7.513, 12.384], [9.797, 4.644, 22.812], [2.766, 3.928, 19.084], [7.963, 4.737, 19.225], [3.291, 7.313, 16.0], [1.048, 0.509, 23.105], [6.297, 8.417, 24.202], [2.793, 3.171, 24.204], [6.297, 9.891, 22.813], [4.604, 3.319, 20.718], [9.662, 2.048, 20.481], [6.296, 1.919, 22.62], [1.062, 8.561, 20.89], [4.535, 8.585, 20.758], [4.545, 1.874, 24.577], [1.046, 1.879, 24.578], [4.644, 0.775, 20.814], [6.356, 2.108, 20.545], [9.796, 3.173, 24.205], [2.798, 9.894, 22.819], [9.825, 7.383, 20.502], [6.293, 3.17, 24.204], [9.659, 6.018, 15.675], [1.047, 7.127, 24.578], [9.8, 8.422, 24.206], [4.374, 10.135, 19.122], [2.797, 1.921, 22.619], [10.193, 8.579, 18.782], [4.546, 0.507, 23.104], [4.544, 5.756, 23.098], [8.125, 9.79, 18.632], [6.3, 7.168, 22.615], [4.498, 6.016, 20.963], [8.042, 1.874, 24.576], [1.052, 10.056, 19.467], [6.33, 6.061, 19.063], [2.769, 2.342, 20.519], [8.047, 7.124, 24.571], [1.046, 5.76, 23.102], [6.29, 7.57, 20.426], [1.042, 4.321, 24.631], [7.942, 3.371, 20.722], [0.942, 3.244, 20.681], [2.728, 8.957, 18.959], [4.545, 4.315, 24.626], [0.848, 4.627, 19.15], [3.432, 6.542, 18.779], [9.802, 1.923, 22.621], [2.797, 8.42, 24.204], [7.036, 1.077, 18.916], [8.155, 6.033, 20.928], [5.998, 8.228, 15.224], [8.052, 0.826, 21.082], [8.045, 4.317, 24.627], [8.346, 8.447, 17.044], [9.799, 9.894, 22.818], [6.153, 9.06, 18.898], [1.394, 5.928, 17.457], [6.296, 4.641, 22.812], [2.866, 7.52, 20.511], [1.049, 5.994, 20.689], [4.548, 7.122, 24.571], [2.795, 7.171, 22.618], [9.807, 7.173, 22.618], [0.918, 0.773, 21.051], [8.045, 5.756, 23.1], [2.567, 0.953, 19.13], [2.793, 4.643, 22.816], [8.046, 0.506, 23.105], [4.549, 9.564, 24.629], [8.045, 9.566, 24.63], [1.049, 9.569, 24.634], [4.62, 4.806, 19.274], [8.137, 8.558, 20.344], [0.055, 2.061, 15.312], [2.115, 5.309, 11.734], [9.473, 9.679, 14.734], [9.663, 3.528, 18.944], [7.593, 5.762, 12.278], [6.281, 1.826, 17.22], [8.233, 2.234, 12.642], [6.77, 5.458, 15.413], [0.606, 2.544, 16.213], [10.079, 7.287, 17.158], [7.511, 0.392, 16.541], [1.071, 4.926, 9.376], [4.662, 0.827, 17.531], [2.954, 0.872, 12.712], [6.337, 3.326, 15.834], [5.017, 6.562, 15.312], [6.162, 3.431, 18.735], [4.222, 5.195, 16.89], [7.616, 9.352, 15.274], [9.992, 2.214, 11.809], [9.798, 0.607, 18.988], [6.996, 4.418, 16.144], [6.322, 4.07, 12.826]]}, "structure_after_r2SCAN": {"cell_angstrom": [10.5, 10.5, 30.0], "elements": "Si Si Si O O Si O Si O O O O O Si O Si O Si O O O Si O O Si O O O O O Si Si Si O Si Si O Si O O O O Si O Si O O O O O Si Si O O O Si Si O O O Si O O Si O O O O O O O O O O Hf O Hf Hf Hf O O Hf O O O O O O Hf Hf O Hf Hf O O Hf Hf O O Hf Hf Hf O O O Hf O Hf O Hf Hf O O O O O Hf O O Hf O O O O O O O O O O Hf O O O O O Hf O O Hf O O O Hf O O O O O Sn Sn O O C Sn O O O O O Sn O O Sn Sn O C O", "tags": "011111111000010101011101111100100011001111100111110000000001000010010111211122221121122112212122121221212111221211121122111121211211222121222221111111111111111111111111", "positions_angstrom": [[6.223, 4.49, 6.734], [6.37, 4.147, 9.875], [6.814, 2.402, 12.094], [9.457, 5.211, 12.894], [0.883, 7.015, 13.685], [1.631, 5.991, 10.441], [0.536, 7.169, 10.81], [3.11, 5.956, 17.018], [1.254, 4.501, 14.039], [4.187, 0.811, 6.083], [7.568, 8.087, 6.185], [6.368, 3.982, 8.262], [7.666, 4.291, 5.986], [6.507, 9.026, 12.316], [9.73, 7.758, 7.666], [1.719, 10.301, 12.451], [4.166, 2.169, 8.278], [4.468, 0.459, 12.155], [9.373, 4.705, 7.921], [5.637, 1.485, 12.677], [1.388, 9.63, 13.86], [10.581, 5.659, 14.054], [4.89, 8.663, 6.539], [1.229, 2.465, 16.48], [0.53, 8.416, 14.476], [7.498, 5.212, 10.402], [4.961, 5.913, 13.22], [4.324, 0.844, 10.591], [3.679, 10.112, 8.377], [10.27, 10.38, 7.394], [6.931, 9.45, 9.187], [9.988, 9.17, 8.408], [6.169, 7.696, 6.994], [6.127, 0.39, 8.559], [4.847, 4.564, 12.365], [2.092, 4.054, 12.73], [9.416, 6.224, 5.637], [9.2, 7.764, 6.132], [9.58, 3.192, 10.118], [2.254, 9.231, 11.354], [1.283, 2.892, 12.045], [7.263, 9.868, 13.437], [1.64, 8.276, 10.241], [8.571, 9.499, 9.085], [10.389, 3.931, 8.933], [3.657, 3.634, 12.95], [6.738, 9.519, 10.777], [6.679, 2.654, 10.493], [2.677, 7.078, 9.778], [4.914, 9.429, 12.46], [9.216, 4.729, 6.29], [3.746, 9.859, 6.757], [6.428, 7.874, 8.618], [5.076, 3.48, 6.129], [2.205, 9.547, 6.216], [0.645, 10.102, 6.061], [0.906, 2.618, 6.391], [0.977, 9.071, 9.028], [0.717, 1.18, 5.589], [4.987, 4.607, 10.727], [3.995, 2.358, 6.657], [5.842, 6.102, 6.696], [2.51, 2.918, 6.265], [4.596, 0.791, 9.04], [0.36, 0.402, 11.78], [0.59, 2.769, 8.011], [10.373, 3.712, 5.714], [0.884, 8.308, 16.05], [10.183, 8.895, 5.366], [8.052, 4.208, 16.836], [9.8, 5.802, 18.598], [7.043, 7.485, 12.394], [9.998, 4.376, 22.591], [2.933, 3.59, 18.82], [8.164, 4.46, 19.008], [3.401, 7.004, 15.822], [1.249, 0.241, 22.884], [6.498, 8.15, 23.981], [2.994, 2.903, 23.983], [6.498, 9.623, 22.592], [4.793, 3.047, 20.486], [9.868, 1.767, 20.262], [6.497, 1.651, 22.398], [1.265, 8.301, 20.667], [4.733, 8.314, 20.528], [4.746, 1.606, 24.356], [1.248, 1.611, 24.356], [4.84, 0.505, 20.568], [6.552, 1.825, 20.332], [9.998, 2.905, 23.984], [2.999, 9.626, 22.598], [10.017, 7.123, 20.306], [6.495, 2.902, 23.983], [9.826, 5.754, 15.454], [1.248, 6.859, 24.357], [10.001, 8.154, 23.985], [4.581, 9.837, 18.884], [2.998, 1.654, 22.398], [10.384, 8.289, 18.582], [4.747, 0.24, 22.883], [4.745, 5.488, 22.877], [8.334, 9.494, 18.452], [6.501, 6.9, 22.394], [4.698, 5.746, 20.732], [8.244, 1.607, 24.355], [1.263, 9.775, 19.222], [6.511, 5.76, 18.842], [2.964, 2.033, 20.287], [8.249, 6.857, 24.35], [1.247, 5.493, 22.881], [6.483, 7.274, 20.212], [1.244, 4.053, 24.41], [8.139, 3.093, 20.482], [1.148, 2.972, 20.498], [2.937, 8.655, 18.724], [4.746, 4.048, 24.404], [1.053, 4.356, 19.004], [3.54, 6.204, 18.586], [10.004, 1.656, 22.4], [2.998, 8.152, 23.983], [7.246, 0.783, 18.72], [8.343, 5.756, 20.705], [6.119, 7.924, 15.207], [8.257, 0.553, 20.861], [8.246, 4.049, 24.406], [8.511, 8.096, 16.897], [10.0, 9.626, 22.597], [6.361, 8.751, 18.685], [1.532, 5.574, 17.224], [6.497, 4.373, 22.591], [3.064, 7.255, 20.304], [1.238, 5.727, 20.514], [4.749, 6.855, 24.35], [2.996, 6.903, 22.396], [10.008, 6.905, 22.397], [1.15, 0.506, 20.807], [8.246, 5.488, 22.879], [2.786, 0.659, 18.879], [2.994, 4.376, 22.595], [8.247, 0.238, 22.884], [4.75, 9.296, 24.408], [8.246, 9.298, 24.409], [1.25, 9.302, 24.413], [4.799, 4.505, 19.053], [8.331, 8.276, 20.159], [-0.232, 1.961, 14.753], [2.271, 5.323, 11.741], [9.452, 8.622, 14.23], [9.893, 3.242, 18.718], [7.679, 5.693, 12.288], [6.532, 1.515, 17.017], [8.319, 2.085, 12.534], [6.916, 5.135, 15.161], [0.488, 2.232, 15.618], [10.247, 6.979, 16.966], [7.798, 0.041, 16.404], [1.065, 4.886, 9.453], [4.922, 0.489, 17.263], [3.005, 0.751, 12.774], [6.651, 2.974, 15.599], [5.159, 6.269, 15.209], [6.357, 3.133, 18.49], [4.389, 4.902, 16.695], [7.768, 8.976, 15.157], [10.07, 2.158, 11.684], [9.997, 0.319, 18.783], [7.222, 4.115, 15.907], [6.426, 3.938, 12.729]]}, "run_times": ["melt and quench of 2 cells with the learned potential PET-MAD, 64 runs (168 atoms): 2,251 to 5,944 s each on 4 vCPUs (AMD EPYC, Intel Xeon).", "r²SCAN relaxation, 119 runs (168 atoms): 182 to 920 s each on 16 vCPUs (AMD EPYC, Intel Xeon).", "HSE06 single point, 4 runs (168 atoms): 528 to 928 s each on 16 vCPUs (AMD EPYC, Intel Xeon)."]}